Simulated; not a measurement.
{"step": "CCHC* → CHC* + C*", "face": "Rh(211)", "about": "Part of a network of reactions for the thermal atomic layer deposition of Rh on itself. The slab was cut from the crystal at rev-vdW-DF2's lattice (a = 3.811 Å), and is 8.4 Å thick, with its lowest 50% of atoms held. It has (111) terraces three atoms wide, between (100) steps. In rev-vdW-DF2's tests of this slab with Cl, CO and an adatom, a finer k-mesh than the energies' moved an energy of adsorption by up to 0.02 eV (1.3%), a wider cell (where the site was the same) by 0.006 eV (0.4%), and more held layers by 0.03 eV (1.7%), where the percentages are of those energies' mean size. The clean slab has no moment in rev-vdW-DF2, but r²SCAN+rVV10 has a magnetic state that is 2 meV an atom lower, which isn't used.", "method": "Plane-wave PAW DFT in our DFT code. rev-vdW-DF2 made the structures and vibrations, from starts that learned potentials proposed, and r²SCAN+rVV10, optB88-vdW and RPBE are single points on those structures. optB88-vdW is close kin to rev-vdW-DF2, so their agreement shows little, and RPBE has no dispersion, so it binds large fragments too weakly. A star marks what is adsorbed. Each fragment is alone in its cell on a clean face, where a film that grows is crowded and rough. Energies are electronic, with no zero-point energy unless they say so. The slab is Rh72, with its lowest 36 atoms held, in a cell of 1.07 nm² by 25 Å, with a dipole correction. Its k-mesh is 2×2 shifted for structures and 3×3 for energies, which are extrapolated from a Gaussian smearing of 0.2 eV. Each energy had a search for lower electronic states. rev-vdW-DF2's also tested for a magnet, and the other methods have spin only where it found one. Wavenumbers are with the slab held still, so by the reduced mass the stretch of a bond to one of its atoms is too low, by up to about half where that atom is much the lighter. Reactants and products are each at their lowest found, and apart, from runs that aren't among those timed here. Atoms count as bonded within 1.22 times the sum of their covalent radii plus 0.1 Å, and hollows of different stacking aren't told apart.", "search": "The learned potential PET-MAD began 18 scans and 40 guesses with the bonds half made, and refined the lowest, which it also tried at 24 other places. Another learned potential climbed from 32 copies of the lowest tops. DFT tried 3 of the lowest paths, and a lower one may exist. Moves between sites and conformers are taken to be faster than the step. One calculator jumped between all these structures, which is the likely cause of any warning on its trajectory's energy.", "known_errors": ["Against 15 barriers of small molecules on Ru, Rh, Ir and NiAl, derived from measurements (three are those of functionals that match molecular beams, one of them RPBE), the mean absolute error was 0.41 eV (46% of the mean size) in rev-vdW-DF2, 0.50 (55%) in r²SCAN+rVV10, 0.35 (39%) in optB88-vdW and 0.16 (18%) in RPBE. On average rev-vdW-DF2 put the 7 from the gas 0.56 eV (77%) too low, the 5 splittings on the surface 0.29 eV (31%) too low and the 3 recombinations 0.28 eV (22%) too high. In rev-vdW-DF2, 29 differences between them of over 0.2 eV (0.87 on average) were 58% off, and 86% had the right sign. So rev-vdW-DF2 missed our pass mark (0.2 eV and 25%, with differences under 50% off and 85% right in sign). RPBE met it. Trends between faces are barely tested. No measured case had a halogen, a precursor or a large ligand, or was on Mo or a silicide.", "A random 162 steps were searched again on PET-MAD alone, about three times as hard and from another seed. In rev-vdW-DF2 its top was over 0.1 eV lower (about 14% of a typical barrier) in 24, and that much higher in 11. Only 10 of the lower ones were converged saddles that lead to the products, and those were at most 0.5 eV lower.", "As a test of the program alone, VASP made r²SCAN+rVV10 single points on the same structures for 1099 steps of smaller fragments without spin. Its barriers differed from our DFT code's by a mean 0.004 eV (0.6% of their mean size), and by at most 0.03."], "outcome": "The top is a saddle that was converged on DFT's forces, with a negative curvature along its mode. DFT relaxations from its two sides gave the structures before and after it. Those could stop at 0.05 eV/Å, so either may be a shelf and no true minimum.", "top_above_the_reactants_eV": {"rev-vdW-DF2": 1.06, "r²SCAN+rVV10": 1.0, "optB88-vdW": 1.21, "RPBE": 1.16, "range": "0.21 eV, 19% of their mean size (0.21 eV without RPBE)"}, "reaction_energy_eV": {"rev-vdW-DF2": -0.89, "r²SCAN+rVV10": -1.07, "optB88-vdW": -0.8, "RPBE": -0.83, "range": "0.27 eV, 30% of their mean size (0.27 eV without RPBE)", "signs": "agree"}, "rates": {"about": "By transition-state theory, at kT/h over the highest in free energy of the top and the two sides, with no tunnelling, diffusion or count of equivalent paths. Where two fragments meet, a constant is per site, and is to be multiplied by both coverages. The adsorbate's atoms vibrate harmonically on a rigid slab, with imaginary modes and those under 50 cm⁻¹ raised to that, which understates the entropy of what is loosely bound.", "°C": [200, 300, 400], "forward": {"rev-vdW-DF2_zero_point_change_to_the_top_eV": -0.07, "rev-vdW-DF2_prefactor_over_the_top_at_300_°C_per_s": "9.5e+12", "log10_rate_constant_per_s": {"rev-vdW-DF2": [2.3, 4.2, 5.6], "r²SCAN+rVV10": [3.0, 4.8, 6.0], "optB88-vdW": [0.7, 2.9, 4.5], "RPBE": [1.3, 3.4, 4.9], "range": [2.3, 1.9, 1.5], "range_without_RPBE": [2.3, 1.9, 1.5]}}, "backward": {"rev-vdW-DF2_zero_point_change_to_the_top_eV": -0.03, "rev-vdW-DF2_prefactor_over_the_top_at_300_°C_per_s": "9.5e+12", "log10_rate_constant_per_s": {"rev-vdW-DF2": [-7.6, -3.9, -1.4], "r²SCAN+rVV10": [-8.8, -5.0, -2.3], "optB88-vdW": [-8.2, -4.4, -1.8], "RPBE": [-8.0, -4.3, -1.7], "range": [1.2, 1.1, 0.9], "range_without_RPBE": [1.2, 1.1, 0.9]}}}, "in_rev-vdW-DF2": {"apart": {"CCHC*": "C to 3 Rh (×2); C to 1 Rh", "C*": "C to 5 Rh", "CHC*": "C to 3 Rh; C to 2 Rh"}, "along_the_path": {"before": {"eV_against_the_top_on_the_structures_mesh": -0.19, "parting_C1–C2_Å": 1.5, "bonded": "C to 4 Rh (×2); C to 2 Rh"}, "top": {"eV_against_the_top_on_the_structures_mesh": 0.0, "parting_C1–C2_Å": 1.8, "bonded": "C to 5 Rh; C to 2 Rh; C to 4 Rh"}, "after": {"eV_against_the_top_on_the_structures_mesh": -0.7, "parting_C1–C2_Å": 2.63, "bonded": "C to 5 Rh; C to 2 Rh; C to 3 Rh"}}, "at_the_top": {"bonds_to_the_slab_Å": {"C1–Rh(s)": [1.99, 2.01, 2.04, 2.05, 2.45], "C2–Rh(s)": [2.13, 2.14], "C4–Rh(s)": [1.99, 2.06, 2.21, 2.28]}, "own_bonds_Å": {"C1–C2": 1.8, "C2–H3": 1.09, "C2–C4": 1.41}, "bader_charge_e": -0.82, "bader_charges_e": {"C1": -0.43, "C2": -0.18, "H3": 0.12, "C4": -0.33}, "work_function_eV": {"clean": 5.15, "with_it": 5.04}, "d_band_centre_of_the_bonded_atoms_when_clean_eV": -1.81, "largest_move_of_a_slab_atom_Å": 0.25, "wavenumbers_cm-1": "344i 273 343 361 408 431 496 527 736 978 1155 3086", "structure_Å": "C1 0.00 0.00 -0.16; C2 -0.77 1.37 0.71; H3 -0.20 1.66 1.59; C4 -1.99 1.89 0.20; Rh(s) -0.76 -1.04 -2.25; Rh(s) 1.69 -0.14 -1.31; Rh(s) -0.34 1.62 -1.36; Rh(s) -1.96 -0.33 0.17; Rh(s) 0.29 -1.95 0.09; Rh(s) -2.45 3.25 -1.27; Rh(s) -3.94 1.51 0.06"}}, "run_times": ["a search for a fragment's poses with the learned potential PET-MAD (76 atoms): 439 s on 16 vCPUs (Intel Xeon).", "a search for a step's saddles with the learned potential PET-MAD (76 atoms): 970 s on 16 vCPUs (Intel Xeon).", "rev-vdW-DF2 search for a saddle and its ends in our DFT code, with the learned potential PET-MAD choosing the steps (76 atoms): 898 s on 16 vCPUs (Intel Xeon).", "rev-vdW-DF2 relaxation of a slab in our DFT code (72 atoms): 34 s on 16 vCPUs (AMD EPYC).", "rev-vdW-DF2 single point on a slab in our DFT code, with a search for lower electronic states, 3 runs (72 to 76 atoms): 25 to 458 s each on 16 vCPUs (AMD EPYC, Intel Xeon).", "r²SCAN+rVV10 single point on a slab in our DFT code, with a search for lower electronic states, 2 runs (72 to 76 atoms): 122 to 200 s each on 16 vCPUs (AMD EPYC).", "optB88-vdW single point on a slab in our DFT code, with a search for lower electronic states, 2 runs (72 to 76 atoms): 38 to 104 s each on 16 vCPUs (AMD EPYC).", "RPBE single point on a slab in our DFT code, with a search for lower electronic states, 2 runs (72 to 76 atoms): 29 to 50 s each on 16 vCPUs (AMD EPYC).", "searches for saddles and their ends with a learned potential, and not DFT (76 atoms): 17 s on one shared H100.", "rev-vdW-DF2 force constants of an adsorbate by finite differences in our DFT code (76 atoms): 475 s on 16 vCPUs (AMD EPYC)."]}